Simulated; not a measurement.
{"series": "A free film of a compound in the phase polar orthorhombic (Pca2₁) with (011) faces, 8 layers of cations thick, at -1.5% biaxial strain, with 1 × (OH⁻ added on the polarisation's positive face and H⁺ added on its negative one) in the cell", "what_changes": "the compound", "about": "These values are gathered from the members' own records, and the series may have further members that aren't given here. A pair of members is compared in the methods that have both. The methods disagree on it if two put it in opposite orders, each by more than any stated margin, and it's otherwise too close to tell if one is within that margin. Signs are counted likewise. A percentage is null where the mean size is within the margin. Agreement between methods doesn't show that they're right.", "quantities": [{"quantity": "the mean surface energy of its two faces, against free H2O at 0 K, in J/m²", "methods_and_checks": ["Single points, in VASP unless another code is named, on r²SCAN+rVV10 structures that the learned potential PET-MAD searched, at 0 K with static nuclei. One-shot HSE06 is HSE06's energy and levels on r²SCAN+rVV10's orbitals, without self-consistency. It hasn't been checked against measurements. A search with twice the effort, from another seed, found a lower form, by over 0.02 J/m², in 3 of 34 films with an ending or moved ions that keep their phase. The largest gain was 0.09 J/m², or 8% of their mean surface energy. The records give the forms so found, but a film with no such start may have missed as much."], "members": [{"member": "HfO2", "note": "The bare film that its change counts from is only metastable, 0.59 J/m² over one that has left the phase, in r²SCAN+rVV10.", "r²SCAN+rVV10": 1.458, "r²SCAN": 1.221, "PBEsol": 1.127, "LDA": 1.294, "one-shot HSE06": 1.111, "HSE06": 1.106}, {"member": "ZrO2", "note": "The bare film that its change counts from is only metastable, 0.57 J/m² over one that has left the phase, in r²SCAN+rVV10.", "r²SCAN+rVV10": 1.325, "r²SCAN": 1.108, "PBEsol": 1.029, "LDA": 1.193, "one-shot HSE06": 1.027, "HSE06": 1.024}, {"member": "Hf0.5Zr0.5O2", "note": "The bare film that its change counts from is only metastable, 0.46 J/m² over one that has left the phase, in r²SCAN+rVV10.", "r²SCAN+rVV10": 1.381, "r²SCAN": 1.154, "PBEsol": 1.069, "LDA": 1.234, "one-shot HSE06": 1.062, "HSE06": 1.058}], "agreement": {"margin": 0.02, "all methods": {"on_each_member's_sign": {"agree": 3, "disagree": 0}, "on_each_pair's_order": {"agree": 3, "disagree": 0}}, "r²SCAN against r²SCAN+rVV10": {"on_each_member's_sign": {"agree": 3, "disagree": 0}, "on_each_pair's_order": {"agree": 3, "disagree": 0}, "mean_difference": -0.227, "mean_absolute_difference_as_percent_of_the_mean_size": 16.4, "mean_absolute_difference_in_changes_between_members_as_percent_of_their_mean_size": 15.0}, "PBEsol against r²SCAN+rVV10": {"on_each_member's_sign": {"agree": 3, "disagree": 0}, "on_each_pair's_order": {"agree": 3, "disagree": 0}, "mean_difference": -0.313, "mean_absolute_difference_as_percent_of_the_mean_size": 22.6, "mean_absolute_difference_in_changes_between_members_as_percent_of_their_mean_size": 26.3}, "LDA against r²SCAN+rVV10": {"on_each_member's_sign": {"agree": 3, "disagree": 0}, "on_each_pair's_order": {"agree": 3, "disagree": 0}, "mean_difference": -0.148, "mean_absolute_difference_as_percent_of_the_mean_size": 10.6, "mean_absolute_difference_in_changes_between_members_as_percent_of_their_mean_size": 24.1}, "one-shot HSE06 against r²SCAN+rVV10": {"on_each_member's_sign": {"agree": 3, "disagree": 0}, "on_each_pair's_order": {"agree": 3, "disagree": 0}, "mean_difference": -0.321, "mean_absolute_difference_as_percent_of_the_mean_size": 23.2, "mean_absolute_difference_in_changes_between_members_as_percent_of_their_mean_size": 36.8}, "HSE06 against r²SCAN+rVV10": {"on_each_member's_sign": {"agree": 3, "disagree": 0}, "on_each_pair's_order": {"agree": 3, "disagree": 0}, "mean_difference": -0.325, "mean_absolute_difference_as_percent_of_the_mean_size": 23.4, "mean_absolute_difference_in_changes_between_members_as_percent_of_their_mean_size": 38.3}}}, {"quantity": "the film's energy over the compound's usual crystal, against free H2O at 0 K, in meV per cation", "methods_and_checks": ["Single points, in VASP unless another code is named, on r²SCAN+rVV10 structures that the learned potential PET-MAD searched, at 0 K with static nuclei. One-shot HSE06 is HSE06's energy and levels on r²SCAN+rVV10's orbitals, without self-consistency. It hasn't been checked against measurements. A search with twice the effort, from another seed, found a lower form, by over 0.02 J/m², in 3 of 34 films with an ending or moved ions that keep their phase. The largest gain was 0.09 J/m², or 8% of their mean surface energy. The records give the forms so found, but a film with no such start may have missed as much."], "members": [{"member": "HfO2", "note": "The bare film that its change counts from is only metastable, 0.59 J/m² over one that has left the phase, in r²SCAN+rVV10.", "r²SCAN+rVV10": 474.5, "r²SCAN": 430.4, "PBEsol": 395.5, "LDA": 412.3, "one-shot HSE06": 405.5, "HSE06": 404.5}, {"member": "ZrO2", "note": "The bare film that its change counts from is only metastable, 0.57 J/m² over one that has left the phase, in r²SCAN+rVV10.", "r²SCAN+rVV10": 432.0, "r²SCAN": 390.1, "PBEsol": 357.6, "LDA": 376.0, "one-shot HSE06": 371.1, "HSE06": 370.8}, {"member": "Hf0.5Zr0.5O2", "note": "The bare film that its change counts from is only metastable, 0.46 J/m² over one that has left the phase, in r²SCAN+rVV10.", "r²SCAN+rVV10": 449.2, "r²SCAN": 406.3, "PBEsol": 373.2, "LDA": 390.4, "one-shot HSE06": 385.1, "HSE06": 384.6}], "agreement": {"margin": 3.0, "all methods": {"on_each_member's_sign": {"agree": 3, "disagree": 0}, "on_each_pair's_order": {"agree": 3, "disagree": 0}}, "r²SCAN against r²SCAN+rVV10": {"on_each_member's_sign": {"agree": 3, "disagree": 0}, "on_each_pair's_order": {"agree": 3, "disagree": 0}, "mean_difference": -43.0, "mean_absolute_difference_as_percent_of_the_mean_size": 9.5, "mean_absolute_difference_in_changes_between_members_as_percent_of_their_mean_size": 5.2}, "PBEsol against r²SCAN+rVV10": {"on_each_member's_sign": {"agree": 3, "disagree": 0}, "on_each_pair's_order": {"agree": 3, "disagree": 0}, "mean_difference": -76.5, "mean_absolute_difference_as_percent_of_the_mean_size": 16.9, "mean_absolute_difference_in_changes_between_members_as_percent_of_their_mean_size": 10.8}, "LDA against r²SCAN+rVV10": {"on_each_member's_sign": {"agree": 3, "disagree": 0}, "on_each_pair's_order": {"agree": 3, "disagree": 0}, "mean_difference": -59.0, "mean_absolute_difference_as_percent_of_the_mean_size": 13.1, "mean_absolute_difference_in_changes_between_members_as_percent_of_their_mean_size": 14.6}, "one-shot HSE06 against r²SCAN+rVV10": {"on_each_member's_sign": {"agree": 3, "disagree": 0}, "on_each_pair's_order": {"agree": 3, "disagree": 0}, "mean_difference": -64.7, "mean_absolute_difference_as_percent_of_the_mean_size": 14.3, "mean_absolute_difference_in_changes_between_members_as_percent_of_their_mean_size": 19.1}, "HSE06 against r²SCAN+rVV10": {"on_each_member's_sign": {"agree": 3, "disagree": 0}, "on_each_pair's_order": {"agree": 3, "disagree": 0}, "mean_difference": -65.3, "mean_absolute_difference_as_percent_of_the_mean_size": 14.4, "mean_absolute_difference_in_changes_between_members_as_percent_of_their_mean_size": 20.7}}}, {"quantity": "the film's gap, in eV", "methods_and_checks": ["Single points, in VASP unless another code is named, on r²SCAN+rVV10 structures that the learned potential PET-MAD searched, at 0 K with static nuclei. One-shot HSE06 is HSE06's energy and levels on r²SCAN+rVV10's orbitals, without self-consistency. The crystals' ionisation energies in HSE06, one-shot or self-consistent, against 9 from photoemission on oxides and GaN: 7% off on average (our mark is 10%), and 3 are too large in size; the changes between them are 71% off (mark 50%), and 24 of 27 go the right way. This missed our marks. A search with twice the effort, from another seed, found a lower form, by over 0.02 J/m², in 3 of 34 films with an ending or moved ions that keep their phase. The largest gain was 0.09 J/m², or 8% of their mean surface energy. The records give the forms so found, but a film with no such start may have missed as much. With hydrogen on the faces, the levels depend on which of several nearly tied arrangements is lowest. In 33 of our first 94 watered films with several forms, those within 0.1 eV of each other differed by over 0.5 eV in the vacuum's step, and by up to 1.9 eV, or 30% of an ionisation energy. One-shot gaps are wider than self-consistent ones by 10% in TiO2, 32% in CeO2, and within 5% of them in our other compounds that had both."], "members": [{"member": "HfO2", "note": "The bare film that its change counts from is only metastable, 0.59 J/m² over one that has left the phase, in r²SCAN+rVV10.", "r²SCAN+rVV10": 4.27, "one-shot HSE06": 5.42, "HSE06": 5.18}, {"member": "ZrO2", "note": "The bare film that its change counts from is only metastable, 0.57 J/m² over one that has left the phase, in r²SCAN+rVV10.", "r²SCAN+rVV10": 3.98, "one-shot HSE06": 5.17, "HSE06": 4.97}, {"member": "Hf0.5Zr0.5O2", "note": "The bare film that its change counts from is only metastable, 0.46 J/m² over one that has left the phase, in r²SCAN+rVV10.", "r²SCAN+rVV10": 4.14, "one-shot HSE06": 5.34, "HSE06": 5.14}], "agreement": {"margin": 0.05, "all methods": {"on_each_member's_sign": {"agree": 3, "disagree": 0}, "on_each_pair's_order": {"agree": 2, "disagree": 0, "too_close_to_tell": 1}}, "one-shot HSE06 against r²SCAN+rVV10": {"on_each_member's_sign": {"agree": 3, "disagree": 0}, "on_each_pair's_order": {"agree": 3, "disagree": 0}, "mean_difference": 1.18, "mean_absolute_difference_as_percent_of_the_mean_size": 28.6, "mean_absolute_difference_in_changes_between_members_as_percent_of_their_mean_size": 17.2}, "HSE06 against r²SCAN+rVV10": {"on_each_member's_sign": {"agree": 3, "disagree": 0}, "on_each_pair's_order": {"agree": 2, "disagree": 0, "too_close_to_tell": 1}, "mean_difference": 0.967, "mean_absolute_difference_as_percent_of_the_mean_size": 23.4, "mean_absolute_difference_in_changes_between_members_as_percent_of_their_mean_size": 31.0}}}, {"quantity": "the crystal's ionisation energy through the film's faces, as their mean, in eV", "methods_and_checks": ["Single points, in VASP unless another code is named, on r²SCAN+rVV10 structures that the learned potential PET-MAD searched, at 0 K with static nuclei. One-shot HSE06 is HSE06's energy and levels on r²SCAN+rVV10's orbitals, without self-consistency. The crystals' ionisation energies in HSE06, one-shot or self-consistent, against 9 from photoemission on oxides and GaN: 7% off on average (our mark is 10%), and 3 are too large in size; the changes between them are 71% off (mark 50%), and 24 of 27 go the right way. This missed our marks. A search with twice the effort, from another seed, found a lower form, by over 0.02 J/m², in 3 of 34 films with an ending or moved ions that keep their phase. The largest gain was 0.09 J/m², or 8% of their mean surface energy. The records give the forms so found, but a film with no such start may have missed as much. With hydrogen on the faces, the levels depend on which of several nearly tied arrangements is lowest. In 33 of our first 94 watered films with several forms, those within 0.1 eV of each other differed by over 0.5 eV in the vacuum's step, and by up to 1.9 eV, or 30% of an ionisation energy. One-shot gaps are wider than self-consistent ones by 10% in TiO2, 32% in CeO2, and within 5% of them in our other compounds that had both."], "members": [{"member": "HfO2", "note": "The bare film that its change counts from is only metastable, 0.59 J/m² over one that has left the phase, in r²SCAN+rVV10.", "r²SCAN+rVV10": 6.85, "one-shot HSE06": 7.6, "HSE06": 7.59}, {"member": "ZrO2", "note": "The bare film that its change counts from is only metastable, 0.57 J/m² over one that has left the phase, in r²SCAN+rVV10.", "r²SCAN+rVV10": 6.73, "one-shot HSE06": 7.48, "HSE06": 7.48}, {"member": "Hf0.5Zr0.5O2", "note": "The bare film that its change counts from is only metastable, 0.46 J/m² over one that has left the phase, in r²SCAN+rVV10.", "r²SCAN+rVV10": 6.77, "one-shot HSE06": 7.53, "HSE06": 7.51}], "agreement": {"margin": 0.05, "all methods": {"on_each_member's_sign": {"agree": 3, "disagree": 0}, "on_each_pair's_order": {"agree": 2, "disagree": 0, "too_close_to_tell": 1}}, "one-shot HSE06 against r²SCAN+rVV10": {"on_each_member's_sign": {"agree": 3, "disagree": 0}, "on_each_pair's_order": {"agree": 2, "disagree": 0, "too_close_to_tell": 1}, "mean_difference": 0.753, "mean_absolute_difference_as_percent_of_the_mean_size": 11.1, "mean_absolute_difference_in_changes_between_members_as_percent_of_their_mean_size": 8.3}, "HSE06 against r²SCAN+rVV10": {"on_each_member's_sign": {"agree": 3, "disagree": 0}, "on_each_pair's_order": {"agree": 2, "disagree": 0, "too_close_to_tell": 1}, "mean_difference": 0.743, "mean_absolute_difference_as_percent_of_the_mean_size": 11.0, "mean_absolute_difference_in_changes_between_members_as_percent_of_their_mean_size": 8.3}}}, {"quantity": "the energy of the change from the bare film, against free H2O at 0 K, in eV for each pair of charges", "methods_and_checks": ["Single points, in VASP unless another code is named, on r²SCAN+rVV10 structures that the learned potential PET-MAD searched, at 0 K with static nuclei. One-shot HSE06 is HSE06's energy and levels on r²SCAN+rVV10's orbitals, without self-consistency. It hasn't been checked against measurements. A search with twice the effort, from another seed, found a lower form, by over 0.02 J/m², in 3 of 34 films with an ending or moved ions that keep their phase. The largest gain was 0.09 J/m², or 8% of their mean surface energy. The records give the forms so found, but a film with no such start may have missed as much."], "members": [{"member": "HfO2", "note": "The bare film that its change counts from is only metastable, 0.59 J/m² over one that has left the phase, in r²SCAN+rVV10.", "r²SCAN+rVV10": -3.958, "r²SCAN": -3.775, "PBEsol": -3.636, "LDA": -4.059, "one-shot HSE06": -3.525, "HSE06": -3.512}, {"member": "ZrO2", "note": "The bare film that its change counts from is only metastable, 0.57 J/m² over one that has left the phase, in r²SCAN+rVV10.", "r²SCAN+rVV10": -3.549, "r²SCAN": -3.376, "PBEsol": -3.269, "LDA": -3.701, "one-shot HSE06": -3.166, "HSE06": -3.169}, {"member": "Hf0.5Zr0.5O2", "note": "The bare film that its change counts from is only metastable, 0.46 J/m² over one that has left the phase, in r²SCAN+rVV10.", "r²SCAN+rVV10": -3.267, "r²SCAN": -3.107, "PBEsol": -2.894, "LDA": -3.206, "one-shot HSE06": -2.893, "HSE06": -2.885}], "agreement": {"margin": 0.03, "all methods": {"on_each_member's_sign": {"agree": 3, "disagree": 0}, "on_each_pair's_order": {"agree": 3, "disagree": 0}}, "r²SCAN against r²SCAN+rVV10": {"on_each_member's_sign": {"agree": 3, "disagree": 0}, "on_each_pair's_order": {"agree": 3, "disagree": 0}, "mean_difference": 0.172, "mean_absolute_difference_as_percent_of_the_mean_size": 4.8, "mean_absolute_difference_in_changes_between_members_as_percent_of_their_mean_size": 3.3}, "PBEsol against r²SCAN+rVV10": {"on_each_member's_sign": {"agree": 3, "disagree": 0}, "on_each_pair's_order": {"agree": 3, "disagree": 0}, "mean_difference": 0.325, "mean_absolute_difference_as_percent_of_the_mean_size": 9.0, "mean_absolute_difference_in_changes_between_members_as_percent_of_their_mean_size": 13.5}, "LDA against r²SCAN+rVV10": {"on_each_member's_sign": {"agree": 3, "disagree": 0}, "on_each_pair's_order": {"agree": 3, "disagree": 0}, "mean_difference": -0.064, "mean_absolute_difference_as_percent_of_the_mean_size": 2.9, "mean_absolute_difference_in_changes_between_members_as_percent_of_their_mean_size": 30.8}, "one-shot HSE06 against r²SCAN+rVV10": {"on_each_member's_sign": {"agree": 3, "disagree": 0}, "on_each_pair's_order": {"agree": 3, "disagree": 0}, "mean_difference": 0.397, "mean_absolute_difference_as_percent_of_the_mean_size": 11.0, "mean_absolute_difference_in_changes_between_members_as_percent_of_their_mean_size": 8.5}, "HSE06 against r²SCAN+rVV10": {"on_each_member's_sign": {"agree": 3, "disagree": 0}, "on_each_pair's_order": {"agree": 3, "disagree": 0}, "mean_difference": 0.403, "mean_absolute_difference_as_percent_of_the_mean_size": 11.2, "mean_absolute_difference_in_changes_between_members_as_percent_of_their_mean_size": 9.6}}}, {"quantity": "the mean surface stress, in N/m", "methods_and_checks": ["Single points, in VASP unless another code is named, on r²SCAN+rVV10 structures that the learned potential PET-MAD searched, at 0 K with static nuclei. One-shot HSE06 is HSE06's energy and levels on r²SCAN+rVV10's orbitals, without self-consistency. It hasn't been checked against measurements. A search with twice the effort, from another seed, found a lower form, by over 0.02 J/m², in 3 of 34 films with an ending or moved ions that keep their phase. The largest gain was 0.09 J/m², or 8% of their mean surface energy. The records give the forms so found, but a film with no such start may have missed as much."], "members": [{"member": "HfO2", "note": "The bare film that its change counts from is only metastable, 0.59 J/m² over one that has left the phase, in r²SCAN+rVV10.", "r²SCAN+rVV10": 2.21}, {"member": "ZrO2", "note": "The bare film that its change counts from is only metastable, 0.57 J/m² over one that has left the phase, in r²SCAN+rVV10.", "r²SCAN+rVV10": 1.96}, {"member": "Hf0.5Zr0.5O2", "note": "The bare film that its change counts from is only metastable, 0.46 J/m² over one that has left the phase, in r²SCAN+rVV10.", "r²SCAN+rVV10": 2.02}]}, {"quantity": "the vacuum's level beside the polarisation's negative face, over that beside its positive one, in eV", "methods_and_checks": ["Single points, in VASP unless another code is named, on r²SCAN+rVV10 structures that the learned potential PET-MAD searched, at 0 K with static nuclei. One-shot HSE06 is HSE06's energy and levels on r²SCAN+rVV10's orbitals, without self-consistency. It hasn't been checked against measurements. A search with twice the effort, from another seed, found a lower form, by over 0.02 J/m², in 3 of 34 films with an ending or moved ions that keep their phase. The largest gain was 0.09 J/m², or 8% of their mean surface energy. The records give the forms so found, but a film with no such start may have missed as much. With hydrogen on the faces, the levels depend on which of several nearly tied arrangements is lowest. In 33 of our first 94 watered films with several forms, those within 0.1 eV of each other differed by over 0.5 eV in the vacuum's step, and by up to 1.9 eV, or 30% of an ionisation energy."], "members": [{"member": "HfO2", "note": "The bare film that its change counts from is only metastable, 0.59 J/m² over one that has left the phase, in r²SCAN+rVV10.", "r²SCAN+rVV10": -0.95, "r²SCAN": -0.97, "PBEsol": -0.83, "LDA": -0.76}, {"member": "ZrO2", "note": "The bare film that its change counts from is only metastable, 0.57 J/m² over one that has left the phase, in r²SCAN+rVV10.", "r²SCAN+rVV10": -0.88, "r²SCAN": -0.89, "PBEsol": -0.75, "LDA": -0.71}, {"member": "Hf0.5Zr0.5O2", "note": "The bare film that its change counts from is only metastable, 0.46 J/m² over one that has left the phase, in r²SCAN+rVV10.", "r²SCAN+rVV10": -0.92, "r²SCAN": -0.93, "PBEsol": -0.8, "LDA": -0.75}], "agreement": {"margin": 0.05, "all methods": {"on_each_member's_sign": {"agree": 3, "disagree": 0}, "on_each_pair's_order": {"agree": 0, "disagree": 0, "too_close_to_tell": 3}}, "r²SCAN against r²SCAN+rVV10": {"on_each_member's_sign": {"agree": 3, "disagree": 0}, "on_each_pair's_order": {"agree": 1, "disagree": 0, "too_close_to_tell": 2}, "mean_difference": -0.0133, "mean_absolute_difference_as_percent_of_the_mean_size": 1.5, "mean_absolute_difference_in_changes_between_members_as_percent_of_their_mean_size": null}, "PBEsol against r²SCAN+rVV10": {"on_each_member's_sign": {"agree": 3, "disagree": 0}, "on_each_pair's_order": {"agree": 1, "disagree": 0, "too_close_to_tell": 2}, "mean_difference": 0.123, "mean_absolute_difference_as_percent_of_the_mean_size": 13.5, "mean_absolute_difference_in_changes_between_members_as_percent_of_their_mean_size": null}, "LDA against r²SCAN+rVV10": {"on_each_member's_sign": {"agree": 3, "disagree": 0}, "on_each_pair's_order": {"agree": 0, "disagree": 0, "too_close_to_tell": 3}, "mean_difference": 0.177, "mean_absolute_difference_as_percent_of_the_mean_size": 19.3, "mean_absolute_difference_in_changes_between_members_as_percent_of_their_mean_size": null}}}, {"quantity": "the polar shift in the film's middle, as a percentage of the crystal's", "methods_and_checks": ["Single points, in VASP unless another code is named, on r²SCAN+rVV10 structures that the learned potential PET-MAD searched, at 0 K with static nuclei. One-shot HSE06 is HSE06's energy and levels on r²SCAN+rVV10's orbitals, without self-consistency. It hasn't been checked against measurements. A search with twice the effort, from another seed, found a lower form, by over 0.02 J/m², in 3 of 34 films with an ending or moved ions that keep their phase. The largest gain was 0.09 J/m², or 8% of their mean surface energy. The records give the forms so found, but a film with no such start may have missed as much. With hydrogen on the faces, the levels depend on which of several nearly tied arrangements is lowest. In 33 of our first 94 watered films with several forms, those within 0.1 eV of each other differed by over 0.5 eV in the vacuum's step, and by up to 1.9 eV, or 30% of an ionisation energy."], "members": [{"member": "HfO2", "note": "The bare film that its change counts from is only metastable, 0.59 J/m² over one that has left the phase, in r²SCAN+rVV10.", "r²SCAN+rVV10": 104.0}, {"member": "ZrO2", "note": "The bare film that its change counts from is only metastable, 0.57 J/m² over one that has left the phase, in r²SCAN+rVV10.", "r²SCAN+rVV10": 105.0}, {"member": "Hf0.5Zr0.5O2", "note": "The bare film that its change counts from is only metastable, 0.46 J/m² over one that has left the phase, in r²SCAN+rVV10.", "r²SCAN+rVV10": 103.0}]}]}